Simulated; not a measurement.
{"series": "Capture at the levels of Tc_Si in β-Si₃N₄", "what_changes": "the charge", "about": "These values are gathered from the members' own records, and the series may have further members that aren't given here. A pair of members is compared in the methods that have both. The methods disagree on it if two put it in opposite orders, each by more than any stated margin, and it's otherwise too close to tell if one is within that margin. Signs are counted likewise. A percentage is null where the mean size is within the margin. Agreement between methods doesn't show that they're right.", "quantities": [{"quantity": "the level above the valence band, in eV", "methods_and_checks": ["DFT, in supercells of 120 to 224 sites, with the screened hybrid HSE06, r²SCAN with 1/ε∞ of exact exchange (DD-r²SCAN), the middle-range hybrid HISS and plain r²SCAN. Each has its own band edges and its own curves, along the line between the two charges' minima. A small v is a vacancy. HSE06's levels passed their lab check, missing 55 measured ones, mostly in Si, Ge and GaN, by 0.13 eV on average (10% of the gap), while HISS's and r²SCAN's failed it. HSE06's differences within a host missed by 0.14 eV, nearly their own mean size, its only three in oxides were about 0.4 eV too shallow, and no gate oxide or silicon nitride was checked."], "members": [{"member": "(+2/+1)", "note": "It's outside the gap in r²SCAN.", "HSE06": 0.24, "DD-r²SCAN": 0.55, "HISS": 0.35, "r²SCAN": -0.13}, {"member": "(+1/0)", "HSE06": 1.67, "DD-r²SCAN": 2.22, "HISS": 1.95, "r²SCAN": 1.3}, {"member": "(0/-1)", "HSE06": 3.1, "DD-r²SCAN": 3.67, "HISS": 3.51, "r²SCAN": 2.62}, {"member": "(-1/-2)", "note": "Its own record has further notes.", "HSE06": 4.71, "DD-r²SCAN": 5.23, "HISS": 5.24, "r²SCAN": 4.09}, {"member": "(-4/-5)", "note": "-4 is never the stable charge. Its own record has further notes.", "HSE06": 4.61, "DD-r²SCAN": 5.29, "HISS": 5.23, "r²SCAN": 4.03}, {"member": "(-5/-6)", "note": "Its own record has further notes.", "HSE06": 5.57, "DD-r²SCAN": 6.27, "HISS": 6.32, "r²SCAN": 4.91}], "agreement": {"margin": 0.03, "all methods": {"on_each_pair's_order": {"agree": 14}}, "DD-r²SCAN against HSE06": {"on_each_member's_sign": {"disagree": 0}, "on_each_pair's_order": {"agree": 14}, "mean_difference": 0.555, "mean_absolute_difference_as_percent_of_the_mean_size": 16.7, "mean_absolute_difference_in_changes_between_members_as_percent_of_their_mean_size": 6.6}, "HISS against HSE06": {"on_each_member's_sign": {"disagree": 0}, "on_each_pair's_order": {"agree": 14, "disagree": 0}, "mean_difference": 0.45, "mean_absolute_difference_as_percent_of_the_mean_size": 13.6, "mean_absolute_difference_in_changes_between_members_as_percent_of_their_mean_size": 11.6}, "r²SCAN against HSE06": {"on_each_pair's_order": {"agree": 15, "disagree": 0}, "mean_difference": -0.513, "mean_absolute_difference_as_percent_of_the_mean_size": 15.5, "mean_absolute_difference_in_changes_between_members_as_percent_of_their_mean_size": 6.2}}}, {"quantity": "the mean of the two charges' relaxation energies, in eV", "methods_and_checks": ["DFT, in supercells of 120 to 224 sites, with the screened hybrid HSE06, r²SCAN with 1/ε∞ of exact exchange (DD-r²SCAN), the middle-range hybrid HISS and plain r²SCAN. Each has its own band edges and its own curves, along the line between the two charges' minima. A small v is a vacancy. These missed their lab check: 20 in HSE06, mostly in GaN, were too large by 0.17 eV on average (53% of their mean), as an offset and not a factor, though changes within a host were good to 28%."], "members": [{"member": "(+2/+1)", "note": "r²SCAN's rests on an extended curve.", "HSE06": 0.7, "DD-r²SCAN": 0.73, "HISS": 0.77, "r²SCAN": 0.6}, {"member": "(+1/0)", "HSE06": 0.59, "DD-r²SCAN": 0.62, "HISS": 0.64, "r²SCAN": 0.56}, {"member": "(0/-1)", "HSE06": 0.67, "DD-r²SCAN": 0.69, "r²SCAN": 0.64}, {"member": "(-1/-2)", "note": "Its own record has further notes.", "HSE06": 0.85, "DD-r²SCAN": 0.88, "HISS": 0.89, "r²SCAN": 0.82}, {"member": "(-4/-5)", "note": "-4 is never the stable charge. Its own record has further notes.", "HSE06": 0.62, "DD-r²SCAN": 0.63, "HISS": 0.62, "r²SCAN": 0.62}, {"member": "(-5/-6)", "note": "Its own record has further notes.", "HSE06": 0.76, "DD-r²SCAN": 0.8, "HISS": 0.8, "r²SCAN": 0.75}]}, {"quantity": "the classical barrier to capturing an electron, in eV, where the level is in the gap and the curves give one under 2.5", "methods_and_checks": ["DFT, in supercells of 120 to 224 sites, with the screened hybrid HSE06, r²SCAN with 1/ε∞ of exact exchange (DD-r²SCAN), the middle-range hybrid HISS and plain r²SCAN. Each has its own band edges and its own curves, along the line between the two charges' minima. A small v is a vacancy. These missed their lab check: half of 16 in HSE06 were 0.12 to 2.3 eV where the measured activation energy is under 0.09, so a high one doesn't show that the real capture is slow."], "members": [{"member": "(+2/+1)", "note": "HSE06's is over 2.5."}, {"member": "(+1/0)", "note": "HSE06's is over 2.5."}, {"member": "(0/-1)"}, {"member": "(-1/-2)", "note": "Its own record has further notes. HSE06's, DD-r²SCAN's, HISS's and r²SCAN's rest on an extended curve.", "HSE06": 0.02, "HISS": 0.08, "r²SCAN": 0.0}, {"member": "(-4/-5)", "note": "-4 is never the stable charge. Its own record has further notes.", "r²SCAN": 0.04}, {"member": "(-5/-6)", "note": "Its own record has further notes.", "DD-r²SCAN": 0.01, "HISS": 0.08}]}, {"quantity": "the classical barrier to capturing a hole, in eV, where the level is in the gap and the curves give one under 2.5", "methods_and_checks": ["DFT, in supercells of 120 to 224 sites, with the screened hybrid HSE06, r²SCAN with 1/ε∞ of exact exchange (DD-r²SCAN), the middle-range hybrid HISS and plain r²SCAN. Each has its own band edges and its own curves, along the line between the two charges' minima. A small v is a vacancy. These missed their lab check: half of 16 in HSE06 were 0.12 to 2.3 eV where the measured activation energy is under 0.09, so a high one doesn't show that the real capture is slow."], "members": [{"member": "(+2/+1)", "HSE06": 0.08, "DD-r²SCAN": 0.01, "HISS": 0.06}, {"member": "(+1/0)"}, {"member": "(0/-1)", "note": "HSE06's and r²SCAN's rest on an extended curve."}, {"member": "(-1/-2)", "note": "Its own record has further notes. HSE06's is over 2.5."}, {"member": "(-4/-5)", "note": "-4 is never the stable charge. Its own record has further notes. HSE06's is over 2.5."}, {"member": "(-5/-6)", "note": "Its own record has further notes. HSE06's is over 2.5."}]}]}